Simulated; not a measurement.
{"formula": "SrCaN", "space_group": "C2/m", "property": "one free layer's structure and bands, and the energy to peel it off the crystal", "method": {"name": "r²SCAN+rVV10", "program": "dft", "known_error": "In our tests its exfoliation energies lay within the wide scatter of measurements for three crystals and 35% under the one measurement for a fourth, and of gapless layers only graphene has been compared, whose work function it put 0.3 eV too low."}, "notes": ["The layer's values leave out spin–orbit coupling.", "The layer was relaxed with about 14 Å of vacuum between its images, keeping its symmetry, and wasn't tested for distortions or unstable vibrations. Its cell is converged to about 0.3% by its stress, with any steps made between relaxations in fixed cells.", "The space group and the ground state are the bulk crystal's, as are the sizes of the errors in the later notes, though their warnings about the method hold for the layer too."], "caution": "Some of these results are doubtful; see the notes after them.", "values": {"exfoliation_energy_meV_per_Å2": 67.2, "exfoliation_energy_meV_per_atom": 266, "layer_band_gap_eV": 0.0, "layer_states_at_fermi_level_per_eV_per_atom": 0.42, "layer_work_function_eV": 3.6, "layer_magnetic_order": "none", "layer_thickness_between_outermost_nuclei_Å": 2.87, "layer_strain_when_freed_percent": {"least": 0.1, "greatest": 0.2}, "layer_spacing_in_the_crystal_Å": 6.71, "shortest_contact_between_layers_Å": 4.55}, "structure": {"free_layer": {"layer_group_in_its_standard_setting": "p2_1/m11", "cell": {"a": 3.709, "b": 6.411, "gamma": 90.0}, "columns": ["element", "x", "y", "height_Å"], "atoms": [["Sr", 0.25, 0.9185, -1.435], ["Sr", 0.75, 0.0815, 1.435], ["Ca", 0.75, 0.4137, -1.181], ["Ca", 0.25, 0.5863, 1.181], ["N", 0.75, 0.7434, -0.037], ["N", 0.25, 0.2566, 0.037]], "relaxed_in": "r²SCAN+rVV10"}, "bulk_crystal": {"cell": {"a": 13.733, "b": 3.704, "c": 6.4, "beta": 102.31}, "sites": [["Sr", "4i", 0.1453, 0, 0.3684], ["Ca", "4i", 0.3396, 0, 0.1246], ["N", "4i", 0.249, 0, 0.7585]], "relaxed_in": "r²SCAN+rVV10", "starting_structure": "a calculated one from the Alexandria database"}}, "ground_state": {"method": "r²SCAN+rVV10", "program": "dft", "energy_above_hull_meV_per_atom": 5, "magnetic_order": "none"}, "notes_on_the_results": {"notes": ["Those differ slightly, which adds to the error of any difference between the runs, and can by itself fail a check.", "The shortest contact between the crystal's layers is Sr–Ca, which may be partly a chemical bond, unlike those in the van der Waals crystals of our tests."]}, "run_times": {"this_property": ["r²SCAN+rVV10 single point, 7 runs (6 atoms, 1,350 k-points): 18 to 27 s each on 16 vCPUs (AMD EPYC), summing to 2.8 min.", "r²SCAN+rVV10 single point, 2 runs (6 atoms, 135 k-points, cell with vacuum): 29 to 32 s each on 4 vCPUs (AMD EPYC).", "r²SCAN+rVV10 relaxation in a fixed cell, 4 runs (6 atoms, 135 k-points, cell with vacuum): from 36 s (3 steps) to 1.7 min (9 steps) on 16 vCPUs (AMD EPYC), summing to 3.8 min.", "r²SCAN+rVV10 single point with band energies (6 atoms, 135 k-points, bands at 161 k-points, cell with vacuum): 18 s on 16 vCPUs (AMD EPYC).", "Together these used 1.9 vCPU-hours."]}}